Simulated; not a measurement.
{"formula": "C5H8Cl3MnNO", "space_group": "P2_1/c", "property": "refractive index and optical absorption", "method": {"name": "r²SCAN+rVV10 by independent particles, moved to HSE06's gap, without excitons, local fields, phonons or spin–orbit coupling", "program": "dft", "known_error": "We have no test on magnets, and in our tests on 54 other crystals with direct gaps over 1.2 eV, it missed the refractive index measured below the gap by 3% on average."}, "notes": ["In a magnet one shift for all transitions is crude, and those within an ion's own shell, which colour many such crystals, are missing. Local fields would lower the index and the absorption most for light polarised perpendicular to its chains.", "The onsets share the error of HSE06's gap. We have no test on such magnets, and in our tests on 44 magnetic insulators of 3d metals HSE06 missed the measured gap by 0.7 eV on average.", "The remaining notes are on the crystal's structure and ground state.", "Without a U, the gap in r²SCAN+rVV10 of a compound with moments on an open d shell can be several times too narrow.", "r²SCAN+rVV10 can choose the wrong magnetic order, or give one to a crystal that really has none."], "values": {"refractive_index_at_long_wavelengths": 1.71, "electronic_permittivity": 2.91, "refractive_index_at_589_nm": 1.74, "refractive_index_at_589_nm_by_polarisation": {"along b": 1.63, "at 12° from a": 1.77, "at 49° from c": 1.81}, "birefringence_at_long_wavelengths": 0.164, "birefringence_at_589_nm": 0.186, "abbe_number": 29, "onset_of_direct_absorption_at_1_per_μm_eV": 3.21, "onset_above_band_gap_eV": 0.0, "onset_of_direct_absorption_at_10_per_μm_eV": 5.71, "direct_absorption_at_589_nm_per_μm": 0, "efficiency_of_an_ideal_solar_cell_0.5_μm_thick_by_direct_absorption_percent": 2.2}, "structure": {"cell": {"a": 11.283, "b": 7.145, "c": 14.076, "beta": 126.12}, "sites": [["N", "4e", 0.1485, 0.1325, 0.2549], ["H", "4e", -0.0012, 0.6314, 0.426], ["H", "4e", 0.0896, 0.1333, 0.4593], ["H", "4e", 0.1706, 0.636, 0.2222], ["H", "4e", 0.2165, 0.636, 0.4195], ["H", "4e", 0.233, 0.1303, 0.2464], ["H", "4e", 0.2934, 0.1311, 0.4366], ["H", "4e", 0.4244, 0.0001, 0.8702], ["H", "4e", 0.4835, 0.1955, 0.9306], ["Mn", "4e", 0.4998, 0.6609, 0.7602], ["C", "4e", 0.0113, 0.1325, 0.1553], ["C", "4e", 0.0641, 0.1338, 0.3723], ["C", "4e", 0.0795, 0.6342, 0.2288], ["C", "4e", 0.1064, 0.6338, 0.3389], ["C", "4e", 0.1787, 0.133, 0.3624], ["O", "4e", 0.4262, 0.1332, 0.8539], ["Cl", "4e", 0.3032, 0.0872, 0.1304], ["Cl", "4e", 0.3207, 0.5962, 0.1229], ["Cl", "4e", 0.4274, 0.6968, 0.8946]], "relaxed_in": "r²SCAN+rVV10", "starting_structure": "a measured one from the Crystallography Open Database"}, "ground_state": {"method": "r²SCAN+rVV10", "program": "dft", "energy_above_hull_meV_per_atom": 130, "magnetic_order": "antiferromagnetic"}, "notes_on_the_results": {"notes": ["Every transition is moved up by 1.38 eV, which makes the least direct gap 3.21 eV, as in HSE06. That is also its band gap.", "The transition across r²SCAN+rVV10's least direct gap, at Γ, is weak: its Kane energy 2|p|²/m is 0.07 eV, as a mean over polarisations. Several states lie at each end, and the Kane energy is summed over those at one end. The first transition at that point whose mean Kane energy is 1 eV or more lies 2.65 eV higher.", "Some polarisation reaches 1 per μm at 3.21 eV, and at 3.46 eV all of them do, a spread of 0.26 eV. The first polarisation lies at 50° from c and the last at 15° from a, 89° apart.", "Up to 10 eV, the mean ε₂, smoothed by 0.1 eV, has peaks of 1.8 at 5.9 eV, 4.3 at 7.1 eV and 2.1 at 8.2 eV."]}, "run_times": {"this_property": ["HSE06 single point with band energies (76 atoms, 9 k-points, bands at 7 k-points, spin-polarised): 96 s on 32 vCPUs (AMD EPYC).", "r²SCAN+rVV10 single point with independent-particle optics (76 atoms, 50 k-points, 375 bands, k·p interpolation between the k-points, spin-polarised): 4.4 min on 16 vCPUs (AMD EPYC).", "r²SCAN+rVV10 single point with independent-particle optics (76 atoms, 50 k-points, 1 k-point for the optics, 123 empty bands, spin-polarised): 3.9 min on 16 vCPUs (AMD EPYC).", "Together these used 3.1 vCPU-hours."]}}